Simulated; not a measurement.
{"formula": "RbLiMoCl6", "space_group": "C2", "property": "band gap", "method": {"name": "HSE06, without phonons or spin–orbit coupling", "program": "dft", "known_error": "In our one test on a magnet of a 4d or 5d metal HSE06's gap was about 2 eV wider than the measured one, and in 44 magnetic insulators of 3d metals it missed by 0.7 eV on average."}, "notes": ["An atomic sphere holds only a third to three quarters of a 4d or 5d ion's spin.", "Coordinates of k are in the reciprocal axes of the conventional cell.", "The remaining notes are on the crystal's structure and ground state.", "r²SCAN+U+rVV10 can choose the wrong magnetic order, or give one to a crystal that really has none.", "With a U, an order of the d orbitals can distort a crystal far more than it really does."], "caution": "The crystal's structure or ground state is in some doubt; see the notes after the results.", "values": {"band_gap_eV": 1.55, "gap_type": "direct", "valence_top_at": "zone-boundary point k = (0, 1, 0)", "conduction_bottom_at": "zone-boundary point k = (0, 1, 0)", "least_direct_gap_eV": 1.55, "sizes_of_the_largest_moments_within_atomic_spheres_μB": {"Mo": 1.39}}, "structure": {"cell": {"a": 6.454, "b": 10.971, "c": 7.22, "beta": 91.02}, "sites": [["Rb", "2a", 0, 0, 0], ["Li", "2b", 0, 0.6756, 0.5], ["Mo", "2b", 0, 0.333, 0.5], ["Cl", "4c", 0.1355, 0.4959, 0.6891], ["Cl", "4c", 0.1741, 0.1905, 0.6931], ["Cl", "4c", 0.1968, 0.8229, 0.6952]], "relaxed_in": "r²SCAN+U+rVV10 (U = 2.7 eV on Mo)", "starting_structure": "a calculated one from the Alexandria database"}, "ground_state": {"method": "r²SCAN+U+rVV10", "program": "dft", "energy_above_hull_meV_per_atom": 49, "band_gap_eV": 1.26, "magnetic_order": "ferromagnetic", "kind_of_order_is_decided_in_this_method": false}, "notes_on_the_results": {"notes": ["Both edges belong to the majority spin.", "The remaining notes are on the crystal's structure and ground state.", "The crystal's relaxation began in space group P312 with 9 atoms in the primitive cell, and didn't keep that symmetry.", "The magnetic order is undecided, since the lowest states are too close to rank with confidence.", "The gap depends on the order: in r²SCAN+U+rVV10 and on the same k-points, another state, with opposed spins and no net moment, has a gap that is 0.08 eV wider.", "The gap in r²SCAN+U+rVV10 may be too narrow, but a U on Mo or W can also open a gap in a crystal that is really a metal."]}, "run_times": {"this_property": ["HSE06 single point with band energies, 2 runs (9 atoms, 32 k-points, bands at 5 k-points, spin-polarised): 41 to 49 s each on 16 vCPUs (Intel Xeon).", "PBEsol+U single point, 2 runs (9 atoms, 12 k-points, spin-polarised): 6 to 9 s each on 4 vCPUs (AMD EPYC).", "PBEsol+U search for the lowest filling of the orbitals (9 atoms, 12 k-points, spin-polarised, light settings): 53 s on 4 vCPUs (AMD EPYC).", "Together these used 29 vCPU-minutes."]}}